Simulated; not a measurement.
{"material": "amorphous SiO₂/largely crystalline HfO₂ with an oxide layer of Tc, at 10.9×10¹⁴ cations/cm²", "family": "thinner and thicker dipole layers between amorphous silica and largely crystalline hafnia", "design": {"dopant": "Tc", "codopant": null, "share": 50, "cations": 12}, "added_cations_1e14_per_cm2": {"Tc": 10.88}, "method": "Learned potentials made this structure. NEP89 quenched the two films, and PET-MAD relaxed them, and then, with every mass set to 25 u, melted the middle of the stack at 5000 K, held it at 3200 K for 4.5 ps, cooled it to 1400 K in 9 ps and then to 100 K, and relaxed it. r²SCAN at 500 eV (PAW, Γ point, dipole correction) then relaxed it for up to 12 steps, towards 0.12 eV/Å. Atoms tagged 0 stayed where the potentials put them, and those tagged 2 moved as one body. The undoped stacks' and crystalline oxides' values were calculated beforehand in the DFT code, with the same PAW files. A threshold shift is the vacuum step of a blank, which is the same stack with a layer of HfO₂, less this stack's. In trials with Tc alone, at eight cations a cell, no chain of bonds joined the silica to the hafnia in 8 of 11 cells. The shift of such a cell is that of two separate faces with the oxide between them, and not of a bonded gate stack. The blank's layer has as many cations as this one. What HSE06 adds to the blank is taken from a blank with eight. No cell was tested for whether bonds still join the silica to the hafnia.", "check_against_measurements": "At this dose the method failed its check. With La, Al and Y, mean shifts from the blank were 0.37 V off, where predicting no shift gives 0.29, though the three came out in the measured order. From the stack with no layer, which wasn't the check's zero, they were 0.20 V off. The measured values were interpolated or scaled from other doses, and the other elements and quantities are unchecked at this one. No measured shift was compared for Tc.", "limits": "There is no silicon channel, gate metal or fixed charge, and the layer was put at the interface by hand. The potentials have no explicit long-range electrostatics. PET-MAD's energies favour large dipoles more than r²SCAN's do, so it probably exaggerates differences between layers. The slab's free faces can set its gap. The melt's height is fixed by an assumed volume for each oxide, which the added thickness mostly repeats.", "note": "This is one small glass. Its step scatters from glass to glass by 0.6 to 1.2 V, depending on the layer, so only the mean of many is a prediction. A state's shares are as the DFT code divides it among the atoms, and another division would give other shares.", "zero_of_the_shifts": "The blank only adds HfO₂ to HfO₂, which should shift nothing, yet its vacuum step lies 0.41 ± 0.05 V from that of the stack with no layer, for an unknown cause. So the zero of these shifts is unsure by about that much, and those from the blank were mostly more negative than the measured ones.", "r2SCAN": {"vacuum_step_hafnia_less_silica_eV": -2.513, "slab_gap_eV": 0.853, "highest_filled_state_shares": {"O": 0.98, "Si": 0.0, "Hf": 0.0, "Tc": 0.02}, "lowest_empty_state_shares": {"O": 0.47, "Si": 0.0, "Hf": 0.03, "Tc": 0.5}, "threshold_shift_V": -0.034, "largest_force_left_eV_per_angstrom": 1.113, "dopants": {"Tc": {"effective_coordination_number": 3.9, "oxygen_bond_angstrom": 1.716, "share_of_its_oxygens_on_Si": 0.04, "share_of_its_oxygens_on_Hf": 0.27}}, "Si_O_Si_bridges": 47, "oxygens_on_one_Si": 2, "O_O_bonds": 0}, "structure_from_the_learned_potentials": {"cell_angstrom": [10.5, 10.5, 35.0], "elements": "O O Si O O O O Si Si O O Si O O O Si O O Si Si Si O O Si O O O Si O O Si Si O O O O O Si Si O O O Si Si O O Si O O Si O O O O O O O O O Si O Si Si O O O O Si Si O O Si Hf O O O Hf Hf O O O Hf O Hf O Hf Hf O O Hf Hf O O O O Hf O O O O Hf Hf O Hf Hf O O O O O O O O O Hf Hf Hf Hf O O O O O Hf O O Hf O O O O Hf O O O Hf Hf O O O Hf O O O O O O O Tc O O O O O O O O O O O O Tc O O Tc O Tc Tc Tc O Tc O O O O Tc O O Tc O O O O O O O O O O Tc O Tc O O O O Tc O", "tags": "100010111010110001101101111100110011101101010001000101011110010100001000112212121111212222222122211212122112112211121222122111111112122211221221111111111111111111111111111111111111111111111111111111", "positions_angstrom": [[9.748, 3.023, 10.086], [0.514, 7.755, 7.903], [7.578, 5.099, 5.941], [5.448, 2.96, 7.295], [1.662, 5.887, 19.553], [6.96, 9.418, 5.724], [9.066, 7.64, 11.793], [8.669, 3.614, 11.163], [2.594, 0.579, 9.316], [1.35, 4.02, 5.357], [2.997, 8.915, 16.081], [0.034, 3.964, 6.341], [1.275, 1.488, 9.442], [4.44, 9.248, 12.525], [3.249, 5.728, 5.587], [6.077, 6.374, 8.195], [7.47, 6.648, 5.368], [9.824, 6.237, 9.608], [10.21, 1.496, 9.795], [3.808, 7.034, 6.351], [5.864, 4.569, 10.413], [7.31, 3.877, 10.336], [5.039, 7.69, 5.522], [8.261, 0.894, 11.688], [0.91, 6.697, 11.612], [9.744, 0.61, 11.059], [7.061, 0.968, 10.563], [4.226, 5.289, 12.752], [6.71, 7.757, 7.628], [0.316, 5.029, 7.533], [6.596, 10.237, 9.587], [3.938, 9.305, 10.993], [4.504, 6.445, 7.725], [2.979, 3.756, 7.428], [8.363, 2.423, 12.276], [2.936, 0.057, 10.809], [9.259, 4.977, 11.818], [4.164, 3.02, 8.252], [9.872, 6.373, 11.226], [7.571, 9.019, 10.136], [4.05, 3.232, 5.104], [1.968, 6.052, 9.312], [5.555, 2.891, 5.689], [7.815, 8.633, 11.713], [9.461, 0.794, 8.535], [3.743, 1.508, 8.661], [9.966, 0.881, 7.006], [5.125, 9.617, 9.924], [0.534, 10.145, 6.693], [2.902, 4.169, 5.837], [2.411, 9.718, 8.432], [6.046, 6.072, 9.774], [6.595, 4.036, 5.177], [5.53, 4.699, 11.995], [0.008, 2.388, 6.729], [6.613, 7.836, 12.444], [4.46, 6.732, 13.418], [3.123, 5.403, 11.585], [3.187, 7.901, 10.706], [0.559, 6.25, 8.544], [9.084, 4.483, 5.776], [5.285, 8.111, 13.311], [1.488, 8.949, 7.347], [4.693, 3.792, 9.594], [8.576, 0.774, 6.196], [6.12, 1.372, 5.514], [6.996, 5.216, 7.477], [7.029, 0.372, 6.45], [2.312, 6.549, 10.816], [2.605, 8.134, 6.461], [6.599, 0.377, 8.074], [6.583, 7.89, 6.004], [4.368, 3.756, 25.71], [3.033, 9.071, 26.261], [6.533, 5.532, 29.888], [1.614, 0.284, 28.082], [7.1, 2.047, 24.583], [2.725, 9.031, 28.363], [7.656, 5.033, 17.61], [9.391, 3.782, 27.883], [0.092, 0.234, 20.971], [1.788, 5.574, 24.561], [5.804, 3.281, 21.056], [9.717, 3.774, 25.793], [4.091, 2.034, 29.852], [1.814, 9.021, 24.591], [0.138, 0.28, 29.469], [4.144, 0.284, 27.888], [9.339, 2.033, 29.843], [2.728, 2.034, 28.372], [7.975, 5.531, 28.36], [9.338, 5.536, 29.839], [6.534, 9.027, 29.888], [2.979, 2.133, 26.105], [1.282, 2.032, 29.896], [5.39, 0.278, 29.473], [4.141, 3.781, 27.888], [8.214, 8.876, 26.036], [7.426, 8.777, 23.035], [6.86, 3.779, 28.081], [4.589, 7.282, 25.823], [5.388, 7.279, 29.466], [5.549, 2.047, 25.986], [5.389, 3.78, 29.474], [7.977, 2.031, 28.365], [8.287, 5.578, 26.212], [10.262, 10.498, 17.947], [1.611, 3.782, 28.082], [5.525, 9.154, 25.942], [5.534, 5.405, 25.828], [9.388, 7.28, 27.876], [6.861, 0.28, 28.078], [0.337, 5.561, 26.057], [6.416, 7.385, 24.786], [1.662, 1.876, 24.434], [0.136, 3.782, 29.471], [6.994, 5.4, 24.351], [2.725, 5.533, 28.366], [1.281, 5.534, 29.89], [9.393, 0.285, 27.881], [3.195, 7.269, 24.404], [4.139, 7.279, 27.882], [6.534, 2.028, 29.892], [4.374, 0.344, 25.769], [5.879, 0.266, 24.207], [0.774, 3.763, 24.427], [9.746, 0.208, 25.821], [8.265, 2.075, 26.265], [8.245, 0.264, 24.504], [3.011, 5.431, 26.24], [8.312, 3.748, 24.32], [0.136, 7.281, 29.463], [6.07, 5.696, 22.632], [1.608, 7.282, 28.071], [4.091, 9.029, 29.838], [7.975, 9.03, 28.358], [4.6, 4.455, 22.321], [0.558, 0.163, 24.232], [6.859, 7.281, 28.071], [1.283, 9.028, 29.888], [9.676, 7.184, 25.756], [9.34, 9.032, 29.833], [4.089, 5.534, 29.843], [0.177, 3.736, 14.385], [4.305, 5.694, 18.822], [4.926, 8.648, 22.617], [9.945, 1.11, 14.835], [7.626, 1.773, 22.48], [4.63, 9.289, 16.266], [5.732, 3.548, 23.982], [9.886, 8.67, 15.733], [10.099, 7.864, 21.569], [4.802, 0.448, 16.413], [4.452, 1.493, 13.522], [5.6, 8.668, 14.797], [2.545, 3.785, 17.981], [8.473, 8.447, 18.196], [0.288, 8.957, 26.087], [10.343, 2.821, 16.944], [9.071, 6.01, 14.988], [5.625, 3.299, 17.011], [10.407, 6.9, 15.52], [7.997, 3.193, 15.391], [0.63, 7.322, 24.242], [9.786, 2.7, 15.374], [7.854, 0.1, 16.628], [3.125, 2.485, 13.804], [6.831, 4.268, 16.366], [1.271, 1.425, 20.783], [3.741, 8.423, 20.217], [2.932, 4.808, 19.26], [7.982, 10.046, 12.557], [8.911, 5.484, 21.276], [3.32, 3.888, 20.769], [0.616, 2.704, 19.895], [6.982, 9.267, 24.539], [2.606, 0.784, 19.972], [5.901, 0.49, 20.693], [3.585, 8.018, 21.823], [7.938, 2.008, 19.673], [3.067, 0.27, 24.294], [0.256, 1.949, 25.992], [6.115, 5.412, 15.358], [3.545, 6.248, 21.907], [1.758, 2.017, 22.421], [2.15, 8.815, 22.444], [0.44, 6.261, 16.973], [8.806, 6.501, 23.831], [5.229, 8.549, 17.641], [9.102, 9.592, 17.148], [2.393, 2.025, 15.243], [6.834, 1.864, 20.929], [3.71, 4.25, 13.887], [1.142, 6.806, 14.389], [3.309, 4.176, 23.948], [0.864, 5.516, 22.449], [9.871, 6.387, 22.304], [2.038, 2.3, 12.537]]}, "structure_after_r2SCAN": {"cell_angstrom": [10.5, 10.5, 35.0], "elements": "O O Si O O O O Si Si O O Si O O O Si O O Si Si Si O O Si O O O Si O O Si Si O O O O O Si Si O O O Si Si O O Si O O Si O O O O O O O O O Si O Si Si O O O O Si Si O O Si Hf O O O Hf Hf O O O Hf O Hf O Hf Hf O O Hf Hf O O O O Hf O O O O Hf Hf O Hf Hf O O O O O O O O O Hf Hf Hf Hf O O O O O Hf O O Hf O O O O Hf O O O Hf Hf O O O Hf O O O O O O O Tc O O O O O O O O O O O O Tc O O Tc O Tc Tc Tc O Tc O O O O Tc O O Tc O O O O O O O O O O Tc O Tc O O O O Tc O", "tags": "100010111010110001101101111100110011101101010001000101011110010100001000112212121111212222222122211212122112112211121222122111111112122211221221111111111111111111111111111111111111111111111111111111", "positions_angstrom": [[9.754, 3.02, 10.082], [0.514, 7.755, 7.903], [7.578, 5.099, 5.941], [5.448, 2.96, 7.295], [2.199, 6.103, 19.302], [6.96, 9.418, 5.724], [9.095, 7.658, 11.764], [8.665, 3.611, 11.145], [2.601, 0.576, 9.32], [1.35, 4.02, 5.357], [3.527, 8.67, 16.582], [0.034, 3.964, 6.341], [1.278, 1.478, 9.449], [4.438, 9.229, 12.539], [3.249, 5.728, 5.587], [6.077, 6.374, 8.195], [7.47, 6.648, 5.368], [9.832, 6.23, 9.612], [10.214, 1.493, 9.794], [3.808, 7.034, 6.351], [5.879, 4.565, 10.396], [7.32, 3.867, 10.296], [5.039, 7.69, 5.522], [8.254, 0.895, 11.68], [0.912, 6.655, 11.643], [9.741, 0.612, 11.057], [7.053, 0.967, 10.561], [4.28, 5.298, 12.753], [6.71, 7.757, 7.628], [0.316, 5.029, 7.533], [6.599, 10.237, 9.581], [3.944, 9.299, 11.002], [4.504, 6.445, 7.725], [2.979, 3.756, 7.428], [8.355, 2.427, 12.261], [2.958, 0.06, 10.811], [9.241, 4.974, 11.814], [4.164, 3.02, 8.252], [9.874, 6.362, 11.23], [7.611, 9.037, 10.091], [4.05, 3.232, 5.104], [1.962, 6.054, 9.327], [5.555, 2.891, 5.689], [7.841, 8.64, 11.665], [9.461, 0.794, 8.535], [3.743, 1.508, 8.661], [9.966, 0.881, 7.006], [5.143, 9.595, 9.938], [0.534, 10.145, 6.693], [2.902, 4.169, 5.837], [2.411, 9.718, 8.432], [6.049, 6.073, 9.772], [6.595, 4.036, 5.177], [5.561, 4.687, 11.982], [0.008, 2.388, 6.729], [6.619, 7.827, 12.337], [4.558, 6.711, 13.462], [3.157, 5.433, 11.612], [3.166, 7.911, 10.712], [0.559, 6.25, 8.544], [9.084, 4.483, 5.776], [5.344, 8.107, 13.273], [1.488, 8.949, 7.347], [4.695, 3.794, 9.591], [8.576, 0.774, 6.196], [6.12, 1.372, 5.514], [6.996, 5.216, 7.477], [7.029, 0.372, 6.45], [2.311, 6.549, 10.834], [2.605, 8.134, 6.461], [6.599, 0.377, 8.074], [6.583, 7.89, 6.004], [5.096, 3.893, 25.32], [3.734, 9.164, 25.894], [7.238, 5.637, 29.518], [2.318, 0.389, 27.712], [7.805, 2.172, 24.154], [3.43, 9.136, 27.994], [8.18, 5.483, 17.634], [10.095, 3.887, 27.514], [0.476, 0.824, 20.797], [2.493, 5.684, 24.184], [6.575, 3.609, 20.685], [10.433, 3.868, 25.431], [4.795, 2.139, 29.482], [2.518, 9.124, 24.201], [0.843, 0.385, 29.099], [4.848, 0.389, 27.518], [10.044, 2.138, 29.474], [3.432, 2.138, 28.003], [8.679, 5.636, 27.99], [10.042, 5.641, 29.47], [7.239, 9.132, 29.519], [3.712, 2.25, 25.73], [1.986, 2.137, 29.526], [6.094, 0.383, 29.103], [4.846, 3.886, 27.519], [8.91, 8.959, 25.639], [8.063, 8.978, 22.614], [7.565, 3.884, 27.711], [5.252, 7.387, 25.467], [6.093, 7.384, 29.096], [6.261, 2.135, 25.545], [6.093, 3.885, 29.104], [8.681, 2.136, 27.996], [8.99, 5.691, 25.834], [10.844, 11.021, 17.901], [2.316, 3.887, 27.713], [6.248, 9.268, 25.669], [6.259, 5.55, 25.45], [10.093, 7.385, 27.507], [7.566, 0.385, 27.709], [1.05, 5.668, 25.696], [7.09, 7.562, 24.372], [2.372, 1.971, 24.085], [0.841, 3.886, 29.102], [7.725, 5.5, 23.965], [3.429, 5.638, 27.996], [1.985, 5.639, 29.52], [10.097, 0.39, 27.511], [3.918, 7.395, 24.022], [4.844, 7.384, 27.512], [7.238, 2.133, 29.522], [5.067, 0.451, 25.42], [6.534, 0.264, 23.796], [1.501, 3.86, 24.09], [10.45, 0.323, 25.45], [8.967, 2.182, 25.87], [8.91, 0.344, 24.153], [3.738, 5.563, 25.873], [9.035, 3.84, 23.931], [0.84, 7.386, 29.094], [6.764, 5.93, 22.32], [2.312, 7.387, 27.702], [4.796, 9.134, 29.469], [8.679, 9.135, 27.988], [5.281, 4.712, 21.908], [1.251, 0.282, 23.867], [7.563, 7.386, 27.701], [1.987, 9.133, 29.519], [10.398, 7.277, 25.387], [10.045, 9.137, 29.464], [4.794, 5.639, 29.474], [0.508, 3.906, 14.323], [4.781, 5.956, 18.379], [5.569, 9.001, 21.782], [10.113, 1.357, 14.879], [8.153, 1.825, 22.086], [5.106, 9.228, 16.356], [6.462, 3.705, 23.605], [10.246, 8.77, 16.201], [10.807, 7.99, 21.241], [5.13, 0.4, 16.43], [4.656, 1.552, 13.395], [5.78, 8.682, 14.727], [3.003, 3.998, 17.685], [9.19, 9.096, 18.947], [0.98, 9.069, 25.713], [10.709, 3.101, 16.917], [9.499, 6.407, 14.788], [6.267, 3.529, 17.407], [10.816, 7.151, 15.526], [8.334, 3.588, 15.422], [1.338, 7.428, 23.875], [10.09, 2.964, 15.374], [8.286, 0.261, 16.937], [3.288, 2.459, 13.755], [7.25, 4.593, 16.555], [1.786, 1.849, 20.522], [4.033, 8.638, 19.6], [3.462, 5.044, 18.914], [7.988, 10.038, 12.535], [9.638, 5.599, 20.915], [4.016, 4.134, 20.404], [1.224, 3.319, 19.907], [7.644, 9.35, 24.181], [2.889, 1.148, 19.485], [6.509, 0.872, 20.032], [4.181, 8.277, 21.203], [8.704, 2.323, 19.336], [3.781, 0.361, 23.945], [0.966, 2.047, 25.655], [6.315, 5.622, 15.616], [4.299, 6.526, 21.404], [2.597, 2.17, 22.105], [2.821, 8.971, 22.081], [0.872, 6.179, 16.749], [9.51, 6.637, 23.463], [6.116, 8.612, 17.558], [9.62, 9.922, 17.526], [2.615, 1.922, 15.196], [7.501, 2.134, 20.478], [3.789, 4.241, 13.897], [1.543, 7.404, 14.41], [4.056, 4.385, 23.57], [1.606, 5.626, 22.12], [10.603, 6.491, 21.934], [2.181, 2.285, 12.506]]}, "run_times": ["melt and quench of 2 cells with the learned potential PET-MAD, 64 runs (198 atoms): 2,517 to 8,341 s each on 4 vCPUs (AMD EPYC, Intel Xeon).", "r²SCAN relaxation, 91 runs (198 atoms): 390 to 1,770 s each on 16 vCPUs (AMD EPYC, Intel Xeon).", "HSE06 single point (198 atoms): 1,706 s on 16 vCPUs (AMD EPYC).", "r²SCAN relaxation, 2 runs (198 atoms): 1,779 to 1,845 s each on 16 vCPUs (AMD EPYC, Intel Xeon)."]}